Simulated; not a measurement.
{"formula": "La3CoGa", "space_group": "C2/m", "property": "plasma frequency and Fermi velocity", "method": {"name": "r²SCAN", "program": "The DFT code and BoltzTraP2 26.3.1", "known_error": "In our tests on 28 metals, its plasma frequencies missed the measured ones by 13% in the median and were mostly too high, most of all in the magnets Fe and FeSn, at 1.7 and 2.6 times the measured."}, "notes": ["BoltzTraP2 interpolated the bands from 1543 irreducible k-points. The sums over the Fermi surface are at 300 K, without spin–orbit coupling. The plasma frequency is Drude's, unscreened. All electrons are taken to have one mean free path λ, which isn't calculated. Correlations that make electrons heavier are left out.", "The remaining notes are on the crystal's structure and ground state.", "r²SCAN puts the magnetic metals Cr, Fe and Co too low in energy beside many of their compounds, so one that has been made can seem unstable, most of all where that element is among its competing phases."], "structure": {"cell": {"a": 11.387, "b": 5.266, "c": 9.781, "beta": 112.81}, "sites": [["La", "4i", 0.1168, 0, 0.2586], ["La", "4i", 0.1521, 0, 0.6345], ["La", "4i", 0.3738, 0, 0.0744], ["Co", "4i", 0.0842, 0, 0.9362], ["Ga", "4i", 0.4224, 0, 0.5679]], "relaxed_in": "r²SCAN", "starting_structure": "a calculated one from the Alexandria database"}, "values": {"plasma_frequency_eV": 2.19, "rms_fermi_velocity_1e5_m_per_s": 2.63, "resistivity_times_mean_free_path_1e-16_ohm_m2": 29.7, "lowest_plasma_frequency_eV": 1.92, "highest_plasma_frequency_eV": 2.58, "resistivity_times_mean_free_path_along_best_axis_1e-16_ohm_m2": 22.1, "resistivity_times_mean_free_path_along_worst_axis_1e-16_ohm_m2": 37.1}, "ground_state": {"method": "r²SCAN", "program": "dft", "energy_above_hull_meV_per_atom": 79, "magnetic_order": "none"}, "notes_on_the_results": {"notes": ["The plasma frequency is 2.58 eV at 6° from the normal to the ab plane, 2.01 along b and 1.92 at 6° from a, with a root mean square of 2.19. On their own k-mesh, these sums have 0.72 states per eV and atom at the Fermi level.", "The resistivity times λ is 22.1 × 10⁻¹⁶ Ω m² at 7° from the normal to the ab plane, 34.6 along b and 37.1 at 7° from a, with a harmonic mean of 29.7."]}, "run_times": {"this_property": ["r²SCAN single point with band energies, 7 runs (10 atoms, 192 k-points): from 16 s (bands at 82 k-points) to 70 s (bands at 1,543 k-points) on 16 vCPUs (AMD EPYC), summing to 4.6 min.", "BoltzTraP2, band interpolation and Boltzmann transport, 4 runs (10 atoms, 7 bands): from 3 s (82 irreducible k-points) to 8 s (1,543 irreducible k-points) on 4 vCPUs (AMD EPYC), summing to 17 s.", "Together these used 74 vCPU-minutes."]}}